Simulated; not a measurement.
{"formula": "SrRuF6", "space_group": "C2", "property": "band gap and magnetic moments under pressure", "method": {"name": "r²SCAN, from cells of slightly less and more volume with the shape and atoms relaxed, at 0 K", "program": "dft", "known_error": "In our tests of r²SCAN on nine mostly stiff crystals without moments, the gap's dE/d ln V was on average 1.0 eV from the measured one and its dE/dP 7 meV per GPa, though a soft crystal's error per GPa can be many times that, and those tests say nothing of a magnet's slopes."}, "notes": ["The remaining notes are on the crystal's structure and ground state.", "r²SCAN can choose the wrong magnetic order, or give one to a crystal that really has none."], "caution": "Some of these results are doubtful; see the notes after them.", "values": {"gap_slope_with_pressure_meV_per_GPa": 1.4, "gap_slope_with_log_volume_eV": -0.06, "least_direct_gap_slope_with_log_volume_eV": -0.07, "log_moment_slope_with_log_volume": 0.03, "hydrostatic_bulk_modulus_GPa": 41.0}, "structure": {"cell": {"a": 11.411, "b": 8.529, "c": 5.687, "beta": 115.77}, "sites": [["Sr", "2a", 0, 0, 0], ["Sr", "2b", 0, 0.3861, 0.5], ["Ru", "4c", 0.2483, 0.2873, 0.2867], ["F", "4c", 0.1223, 0.2454, 0.9233], ["F", "4c", 0.1316, 0.1698, 0.3954], ["F", "4c", 0.1368, 0.8258, 0.3529], ["F", "4c", 0.1416, 0.4585, 0.2753], ["F", "4c", 0.1458, 0.9115, 0.8261], ["F", "4c", 0.1536, 0.6078, 0.7143]], "relaxed_in": "r²SCAN", "starting_structure": "a calculated one from the Alexandria database"}, "ground_state": {"method": "r²SCAN", "program": "dft", "energy_above_hull_meV_per_atom": 0, "band_gap_eV": 0.77, "magnetic_order": "antiferromagnetic", "kind_of_order_is_decided_in_this_method": false}, "notes_on_the_results": {"notes": ["With 2% less and more volume (steps of 0.02 in ln V), and the shape and atoms relaxed, in the same magnetic order, the pressure changes by +0.86 and −0.78 GPa, which is a bulk modulus of 41.0 GPa. Each 1% of volume changes a by 0.17%, b by 0.62% and c by 0.24%, and the angles too.", "The r²SCAN gap changes by +2 meV when squeezed and by 0 meV when stretched, so dE/d ln V is −0.06 eV and dE/dP is 1.4 meV per GPa. The two sides differ, so that slope is rough.", "The gap stays direct, so the least direct gap has nearly the same slope.", "The integral of the spin density's size, which is 0.26 μB per atom, changes by −0.06% when squeezed and by +0.05% when stretched, so d ln m/d ln V is 0.03.", "A slope of under 1 eV in the volume is within the method's error, so even its sign is unsure.", "The remaining notes are on the crystal's structure and ground state.", "The crystal's relaxation began in space group P312 with 8 atoms in the primitive cell, and didn't keep that symmetry.", "The magnetic order is undecided, since the lowest states are too close to rank with confidence.", "The gap depends on the order: in r²SCAN and on the same k-points, another state, with a net moment of 2.0 μB per formula unit, has a gap that is 0.06 eV narrower.", "Without a U, the gap in r²SCAN of a compound with moments on an open d shell can be several times too narrow.", "The ground state leaves out spin–orbit coupling, which is strong on Ru, and can change or remove the moments, and with them the order and any gap."]}, "run_times": {"this_property": ["r²SCAN relaxation in a fixed cell, 9 runs (32 atoms, 96 k-points, spin-polarised): from 77 s (2 steps) to 3.1 min (6 steps) on 16 vCPUs (AMD EPYC), summing to 19 min.", "r²SCAN single point with band energies, 3 runs (32 atoms, 96 k-points, spin-polarised): from 59 s (bands at 36 k-points) to 76 s (bands at 37 k-points) on 16 vCPUs (AMD EPYC), summing to 3.4 min.", "Together these used 5.9 vCPU-hours."]}}